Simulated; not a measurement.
{"material": "amorphous Ge₂₄As₇Se₄₀Te₂₉", "nominal_atomic_percent": {"As": 7.0, "Ge": 24.0, "Se": 40.0, "Te": 29.0}, "how_its_cells_were_made": "A learned potential (a NEP) cooled 6 melts of about 100 atoms (starting temperature 1200 K) at 0.7 K/ps, under 0.3 GPa, and another, PET-MAD, annealed them. VASP, in r²SCAN+rVV10 without spin, then relaxed each glass's atoms and volume at 0 K. The melts were cooled under a load, which was chosen to bring six trial glasses near their measured densities. So fast a quench leaves more disorder than a real glass has, and the composition may really crystallise or unmix.", "cells": 6, "density": {"method": "The volume that VASP's r²SCAN+rVV10 gave after the learned potential's quench.", "known_error": "It was about 4% under the measured density in 32 chalcogenide glasses and films.", "g_per_cm3": 4.72}, "thermal_conductivity": {"method": "Calculated by the harmonic theory of Allen and Feldman, in r²SCAN+rVV10 without spin, by our plane-wave PAW DFT code. That relaxed each cell's atoms again at its volume, to 0.003 eV/Å, and found its force constants by perturbation theory, at 300 eV and Γ. They were interpolated to 4×4×4 wavevectors, with the long-ranged forces of the Born charges. A mode's diffusivity sums its couplings to the others by the heat flux, and we gave that sum's delta function a Gaussian's standard deviation of 0.34 to 0.35 meV, which is four spacings of the lower half of the modes. The modes have Bose–Einstein statistics, and the structure is frozen at every temperature. Anharmonicity, the long free paths of sound waves, any electrons' heat and a film's interfaces are left out.", "known_error": "It usually reads low, and it failed its check on changes. For about 35 chalcogenide glasses and films at room temperature, it gave a median of about 0.75 of the measured value, and 0.6 to 1.15 for eight in ten. Most bulk selenides read about 0.7, as did Ge₂Sb₂Te₅, the best-measured film, while one laboratory's films and two Te-rich glasses mostly read high. It followed the changes among bulk Ge–Ga–Se glasses, but among like tellurides it did worse than assuming none. Other temperatures are unchecked, and many such glasses soften or crystallise below 600 K.", "numerical_tests": "In tests on about ten chalcogenide cells, another k-point moved the value at 300 K by up to 4%, and the recommended 500 eV by about 1% at most. Leaving out the Born charges' forces lowered it by 2 to 6%. VASP's force constants, with our own sum, gave 7% more in one cell. Twice the atoms moved GeSe₂'s by −1 ± 3%.", "cautions": ["Some of these results are doubtful; see the notes after them."], "at_300_k_w_per_m_k": 0.128, "its_standard_error_over_the_cells": 0.003, "by_cell_at_300_k_w_per_m_k": {"1": 0.132, "2": 0.135, "3": 0.129, "4": 0.135, "5": 0.125, "6": 0.113}, "thermal_diffusivity_at_300_k_mm2_per_s": 0.104, "by_temperature_w_per_m_k": {"100 K": 0.118, "150 K": 0.124, "200 K": 0.126, "250 K": 0.127, "300 K": 0.128, "400 K": 0.129, "500 K": 0.129, "600 K": 0.129}, "notes_on_the_results": {"cautions": ["In cell 1, some interpolated modes away from Γ are imaginary, and are left out."]}}, "minimum_thermal_conductivity": {"method": "Cahill and Pohl's formula, for comparison, with the speeds of sound from Voigt's averages of VASP's r²SCAN+rVV10 elastic constants. For those a learned potential proposed how the ions follow a strain.", "known_error": "It reads high. For about 35 chalcogenides, the value at 300 K was a median 1.3 times the measured one, and 1.1 to 2.1 for eight in ten. Such cells' Young's moduli average about 14% under the measured ones, so the speeds are probably a little low.", "longitudinal_and_transverse_speeds_km_per_s": [2.19, 1.2], "at_300_k_w_per_m_k": 0.25, "at_high_temperature_w_per_m_k": 0.25}, "thermodynamics": {"method": "Our harmonic sums over the same r²SCAN+rVV10 modes of our DFT code, at constant volume.", "known_error": "They weren't checked against measurements. They leave out anharmonicity, expansion, the glass transition and the configurational entropy.", "heat_capacity_j_per_g_k": {"100 K": 0.197, "150 K": 0.231, "200 K": 0.247, "250 K": 0.256, "300 K": 0.261, "400 K": 0.266, "500 K": 0.269, "600 K": 0.27}, "vibrational_entropy_at_300_k_j_per_k_and_mole_of_atoms": 43.1, "zero_point_energy_mev_per_atom": 25.0}, "vibrations": {"method": "Our sums over the same harmonic r²SCAN+rVV10 modes and Allen–Feldman diffusivities of our DFT code, with the cells pooled. A participation ratio is 1 where all atoms share a mode's energy equally.", "known_error": "They weren't checked against measurements. In four cells of various glasses, VASP's wavenumbers agreed within about 5 cm⁻¹ (root mean square). So small a cell describes the lowest band poorly, and overstates a localised mode's participation ratio.", "columns": ["per cent of the modes", "their mean diffusivity in mm²/s", "per cent of the conductivity at 300 K", "their mean participation ratio at Γ", "per cent of the infrared intensity at Γ, by the Born charges of every cell"], "by_wavenumber_per_cm": {"0 to 20": [3.0, 0.412, 12.5, 0.33, 0.2], "20 to 40": [9.8, 0.261, 25.7, 0.41, 1.6], "40 to 60": [11.8, 0.187, 22.1, 0.42, 2.3], "60 to 80": [12.3, 0.14, 17.2, 0.44, 3.4], "80 to 100": [10.9, 0.097, 10.5, 0.41, 5.1], "100 to 120": [7.1, 0.059, 4.1, 0.31, 3.5], "120 to 140": [3.5, 0.025, 0.8, 0.17, 3.2], "140 to 160": [3.4, 0.015, 0.5, 0.1, 3.2], "160 to 180": [5.1, 0.014, 0.7, 0.1, 4.2], "180 to 200": [5.0, 0.015, 0.7, 0.1, 6.2], "200 to 220": [4.8, 0.013, 0.6, 0.09, 9.1], "220 to 240": [5.9, 0.021, 1.1, 0.1, 16.6], "240 to 260": [5.6, 0.032, 1.6, 0.13, 19.0], "260 to 280": [5.2, 0.025, 1.2, 0.12, 11.3], "280 to 300": [4.6, 0.018, 0.7, 0.1, 7.1], "300 to 320": [1.8, 0.01, 0.2, 0.08, 3.8]}}, "dielectric_response": {"method": "Perturbation theory in r²SCAN+rVV10 by our DFT code, on one shifted k-point, with the ions' part from the harmonic modes at Γ. One soft mode can dominate that part in a cell, so these are medians over every cell.", "known_error": "These weren't checked against measurements, and defect levels in a quenched cell's gap can inflate them. In 99 chalcogenide cells the electronic constant was a median 6% above that of a method in VASP, and the static one 9%. In cells 1, 2, 3 and 6, the program warned that the k-points may be too few for this response.", "electronic_dielectric_constant": 9.3, "static_dielectric_constant": 14.2, "mean_born_charges_e": {"As": 1.22, "Ge": 2.35, "Se": -1.32, "Te": -0.37}}, "run_times": ["r²SCAN+rVV10 relaxation, perturbation theory with a field and Allen–Feldman sums in our DFT code, 6 runs (99 to 101 atoms): 1,006 to 3,022 s each on 16 vCPUs (AMD EPYC)."]}